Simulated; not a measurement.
{"formula": "CaMgAg", "space_group": "P-62m", "property": "electric field gradients and quadrupole couplings", "method": {"name": "r²SCAN", "program": "dft", "known_error": "In our tests on 74 crystals, 83 quadrupole couplings of various elements lay typically 10% from the measured ones, and within 25% four times in five, though small ones can be far off."}, "notes": ["The gradients are for atoms at rest. Vzz is the tensor's principal value of largest size. A coupling is the size of eQVzz/h, for the isotope's tabulated quadrupole moment Q (Stone, IAEA, INDC(NDS)-0833, 2021). A site's number counts its element's sites in the structure's order."], "caution": "Some of these results are doubtful; see the notes after them.", "structure": {"cell": {"a": 7.651, "c": 4.414}, "sites": [["Ca", "3f", 0.4118, 0, 0], ["Mg", "3g", 0.7574, 0, 0.5], ["Ag", "1a", 0, 0, 0], ["Ag", "2d", "1/3", "2/3", 0.5]], "relaxed_in": "r²SCAN", "starting_structure": "a calculated one from the Open Quantum Materials Database"}, "values": {"sites": {"Ca": {"Vzz_1e21_V_per_m2": -0.48, "asymmetry": 0.58, "isotope": "43Ca", "quadrupole_coupling_size_MHz": 0.476, "highest_NQR_line_MHz": 0.098}, "Mg": {"Vzz_1e21_V_per_m2": -0.45, "asymmetry": 0.79, "Vzz_axis": "at right angles to c", "isotope": "25Mg", "quadrupole_coupling_size_MHz": 2.14, "highest_NQR_line_MHz": 0.587}, "Ag1": {"Vzz_1e21_V_per_m2": null}, "Ag2": {"Vzz_1e21_V_per_m2": 5.35, "asymmetry": 0.0}}}, "ground_state": {"method": "r²SCAN", "program": "dft", "energy_above_hull_meV_per_atom": 9, "magnetic_order": "none"}, "notes_on_the_results": {"notes": ["In 10²¹ V/m², Vzz comes out as −1.92 (asymmetry 0.00) at Ag1. That isn't given as a value, since it changes much with the k-points.", "At Ca and Ag2, a coarser mesh of k-points may change the gradient by up to a quarter, or by 0.04 × 10²¹ V/m² where it is small.", "The remaining notes are on the crystal's structure and ground state.", "The crystal lies 9 meV per atom above another structure of this formula, one from OQMD in space group Pnma."]}, "run_times": {"this_property": ["r²SCAN single point with electric field gradients (9 atoms, 2,299 k-points): 24 s on 16 vCPUs (AMD EPYC).", "r²SCAN single point with electric field gradients (9 atoms, 1,215 k-points): 43 s on 4 vCPUs (AMD EPYC).", "Together these used 9.3 vCPU-minutes."]}}